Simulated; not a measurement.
{"formula": "HgCd3Te4", "space_group": "P-43m", "property": "point defect", "of": {"defect": "Hg on Cd's site"}, "method": {"name": "DD-RSH-CAM supercell at one k-point, with the atoms held where r²SCAN+rVV10 left them after a search in PBEsol, and corrected for its size", "program": "VASP 6.6.1, with our DFT code for the band gap and the permittivities, and pydefect 0.10.1 for the correction", "known_error": "This sort of defect wasn't checked systematically, but donors' levels deeper than 0.1 eV were 0.4 eV from measured ones on average, and anion vacancies' 0.2 eV."}, "notes": ["Charges from +2 to −2 were calculated, in a supercell of 48 atoms whose images lie 11.3 Å apart. There, at one mean-value k-point, away from Γ, VASP relaxed 14 defect structures with PBEsol, and then, with r²SCAN+rVV10, the best at each charge that the defect held. A relaxation stops, often at its first step in the second functional, once it is predicted to gain under 4 meV more in the first or 8 meV in the second, and that gain is counted. One that runs out of steps may have up to 50 meV left. The size correction (after Kumagai and Oba) uses a static permittivity of 13.2.", "An electron that might trap itself beside it wasn't sought. Only the nearest neighbours are listed, so longer bonds may be left out.", "The remaining notes are on the crystal's structure and ground state.", "The ground state's two gaps alone don't show whether spin–orbit coupling has inverted the bands.", "Without spin–orbit coupling, a narrow gap in r²SCAN+rVV10 of a compound of Sb, Te, Hg or Tl can be too wide as well as too narrow.", "With spin–orbit coupling a gap in r²SCAN+rVV10 is usually too narrow, unless the bands are inverted, so it needn't be nearer the real one than the gap without."], "caution": "Some of these results are doubtful; see the notes after them.", "structure": {"cell": {"a": 6.519}, "sites": [["Hg", "1a", 0, 0, 0], ["Cd", "3c", 0, 0.5, 0.5], ["Te", "4e", 0.2506, 0.2506, 0.2506]], "relaxed_in": "r²SCAN+rVV10", "starting_structure": "an ordered model of a disordered alloy, made by putting other elements into a structure from the Materials Project or the Crystallography Open Database and relaxing it with the learned potential PET-OMat"}, "values": {"host_band_gap_eV": 1.44, "stable_charges": [0], "transition_levels": []}, "ground_state": {"method": "r²SCAN+rVV10", "program": "our DFT code", "energy_above_hull_meV_per_atom": 4, "magnetic_order": "none"}, "notes_on_the_results": {"notes": ["VASP then ran DD-RSH-CAM on two of the defect's structures and on the perfect cell, with the atoms held. Those are the states that were stable in r²SCAN or might become so, and the hybrid hasn't tested any other charge. The valence-band top is the perfect cell's highest level, moved by r²SCAN's step from its k-point to the true top, and the gap of 1.4 eV is DD-RSH-CAM's by our DFT code. These values leave out spin–orbit coupling, which narrows the ground state's gap by 0.26 eV. DD-RSH-CAM's share of exact exchange falls from 100% at short range to 11% at long range, which is the inverse of the crystal's electronic permittivity, and is half way between at 0.4 Å.", "The defect is neutral at every Fermi level, with no level found in the gap. No positive state was found to be stable in the gap (though the crossing (+2/0) lies only 0.26 eV inside the valence band). No negative state was found to be stable in the gap.", "Counting from the valence-band top, the study from r²SCAN+rVV10's energies, in HSE06's gap of 1.1 eV, has no level in the gap.", "At a charge of 0, it has 4 Te at 2.83 Å, where Cd had 4 Te at 2.82 Å.", "Another form of this crystal is 1 meV per atom lower, so this one may be unstable to a distortion that this supercell can't hold."]}, "run_times": {"this_property": ["Our DFT code, r²SCAN DFPT permittivity and Born charges with their ground state (8 atoms, 128 k-points, 128-point k-mesh for the density and further k-points of its own for the field's response): 41 s on 16 vCPUs (AMD EPYC).", "Our DFT code, RPA@r²SCAN dielectric matrix at one q-point with its ground state (8 atoms, 4 k-points, 1,156 empty bands, 150 eV screening cutoff): 23 s on 16 vCPUs (AMD EPYC).", "Our DFT code, DD-RSH-CAM single point (8 atoms, 54 k-points): 31 s on 16 vCPUs (AMD EPYC).", "Our DFT code, r²SCAN single point, 2 runs (8 atoms): 6 s (32 k-points) and 10 s (128 k-points) on 4 vCPUs (AMD EPYC).", "Our DFT code, r²SCAN single point with band energies, 3 runs (8 atoms, 5×5×5 k-mesh): from 9 s (bands at 2 k-points) to 16 s (bands at 36 k-points) on 4 vCPUs (AMD EPYC), summing to 35 s.", "Our DFT code, HSE06 single point (8 atoms, 54 k-points): 28 s on 16 vCPUs (AMD EPYC).", "Our DFT code, r²SCAN DFPT Γ-point phonons, permittivity and Born charges with their ground state (8 atoms, 128 k-points, 128-point k-mesh for the density and further k-points of its own for the field's response): 70 s on 16 vCPUs (AMD EPYC).", "pydefect, finite-size charge corrections, 14 runs: 2 to 3 s each on 4 vCPUs (AMD EPYC), summing to 36 s.", "Its runs, timed or not, include those on the perfect crystal, and the semilocal search for the defect's structures."]}}